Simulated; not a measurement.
{"formula": "CaRu2Al9", "space_group": "P6/mmm", "property": "electric field gradients and quadrupole couplings", "method": {"name": "r²SCAN", "program": "dft", "known_error": "In our tests on 74 crystals, 83 quadrupole couplings of various elements lay typically 10% from the measured ones, and within 25% four times in five, though small ones can be far off."}, "notes": ["The gradients are for atoms at rest. Vzz is the tensor's principal value of largest size. A coupling is the size of eQVzz/h, for the isotope's tabulated quadrupole moment Q (Stone, IAEA, INDC(NDS)-0833, 2021). A site's number counts its element's sites in the structure's order."], "caution": "Some of these results are doubtful; see the notes after them.", "structure": {"cell": {"a": 8.528, "c": 3.245}, "sites": [["Ca", "1a", 0, 0, 0], ["Ru", "2c", "1/3", "2/3", 0], ["Al", "3f", 0.5, 0, 0], ["Al", "6m", 0.1948, 0.3896, 0.5]], "relaxed_in": "r²SCAN", "starting_structure": "a calculated one from the Alexandria database"}, "values": {"sites": {"Ca": {"Vzz_1e21_V_per_m2": 1.48, "asymmetry": 0.0, "isotope": "43Ca", "quadrupole_coupling_size_MHz": 1.46, "highest_NQR_line_MHz": 0.313}, "Ru": {"Vzz_1e21_V_per_m2": 7.19, "asymmetry": 0.0, "isotope": "101Ru", "quadrupole_coupling_size_MHz": 79.9, "highest_NQR_line_MHz": 24.0}, "Al1": {"Vzz_1e21_V_per_m2": -6.01, "asymmetry": 0.0, "Vzz_axis": "at right angles to c (towards a neighbouring Ru)", "isotope": "27Al", "quadrupole_coupling_size_MHz": 21.3, "highest_NQR_line_MHz": 6.39}, "Al2": {"Vzz_1e21_V_per_m2": -1.39, "asymmetry": 0.68, "Vzz_axis": "at right angles to c", "isotope": "27Al", "quadrupole_coupling_size_MHz": 4.94, "highest_NQR_line_MHz": 1.38}}}, "ground_state": {"method": "r²SCAN", "program": "dft", "energy_above_hull_meV_per_atom": 90, "magnetic_order": "none"}, "notes_on_the_results": {"notes": ["By Löwdin's projections, Al1's p orbital along the axis of Vzz holds 0.83 electrons, and the two across it 0.60 each on average; Al2's p orbital along the axis of Vzz holds 0.83 electrons, and the two across it 0.69 each on average. These counts move charge from anions to cations, so they compare only between sites with like neighbours, and to about 0.03 electron. In our tests such counts followed large changes of a gradient, but not always those of about 10%.", "At Ca and Ru, a coarser mesh of k-points may change the gradient by up to a quarter, or by 0.04 × 10²¹ V/m² where it is small."]}, "run_times": {"this_property": ["r²SCAN single point with electric field gradients (12 atoms, 1,280 k-points): 7 s on 16 vCPUs (AMD EPYC).", "r²SCAN single point with electric field gradients (12 atoms, 540 k-points): 15 s on 4 vCPUs (Intel Xeon).", "r²SCAN single point (12 atoms, 540 k-points): 22 s on 4 vCPUs (Intel Xeon).", "Together these used 4.3 vCPU-minutes."]}}